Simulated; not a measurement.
{"property": "how strain changes a hop's barrier", "host": "quartz-type GeO2", "formula": "GeO2", "defect": "S on a site of O paired with a vacancy of O", "symbol": "S_O–v_O", "method": "Plane-wave PAW DFT, in a supercell of 126 sites with one k-point away from Γ, Gaussian smearing of 0.01 eV and no symmetry, at 0 K and without vibrations, dispersion or spin–orbit coupling. The starts are the lowest form and the highest saddle of the lowest path for long-range travel that a search with elastic bands had found in r²SCAN, without strain and with an older build. That path keeps the vacancy within 4.9 Å of the guest. r²SCAN relaxed the atoms to 0.005 eV/Å without strain, and to 0.01 at each strain of the series. The saddle, to twice those forces, came from a minimum-mode search that tested its curvature and order once but not its ends, and was mostly followed by relaxations across that mode and our own Newton steps along it. HSE06, PBEsol and DD-r²SCAN each moved the atoms again, without strain. Each method has its own lattice and elastic constants, and its cutoff's middle is 570 eV in r²SCAN, 510 eV in HSE06, 510 eV in PBEsol and 570 eV in DD-r²SCAN. DD-r²SCAN is a dielectric-dependent global hybrid on r²SCAN, whose 33.9% of exact exchange is the inverse of r²SCAN's optical permittivity. Each relaxed cell was searched for lower electronic states. A strained one starts from the unstrained structure and magnetic order, so another form may come lower under strain. Dipoles come from the stress less the perfect supercell's, averaged over the defect's own symmetry. Charged formation energies have Kumagai and Oba's correction, with r²SCAN's static permittivity and its slope in the strain. Their dipoles take the band edge's own slope, in place of the program's estimated offset. A barrier is a plain difference of energies.", "known_error": "This kind missed its check against measurements. The main methods missed five measured migration volumes, all small, by 93% of their mean size on average. Only one was in a host with a gap, germanium, where r²SCAN has the right sign but over twice the size. No saddle's anisotropy was checked. A migration volume can depend on the supercell's size, mostly in oxides and Ge. In r²SCAN a larger supercell changed 13 of 77 migration volumes by over 10% and 0.5 Å³, with a median of 19% among those. Ten of them were among the 32 in oxides, and two among the five in Ge.", "definitions": "Strain and stress are positive in tension. The conventional cell's a lies along x and its b in the plane of x and y, and tensors are listed as xx, yy, zz, yz, xz and xy. The elastic dipole is minus the formation energy's slope in the strain, with the atoms' chemical potentials fixed. The relaxation volume is that energy's slope in the pressure, where 1 Å³ is 6.24 meV/GPa. It's the crystal's change of volume at a fixed number of sites. An atom's listed neighbours are only its nearest, and may leave out bonds that are over about a tenth longer. So these volumes and the series leave out the new site that a vacancy's atom may take elsewhere, which its formation volume and enthalpy would include. A charged defect's values depend on where its electrons go, and have the Fermi level tied to the valence band's top unless they name the conduction band. Where a strain splits either edge, dipoles and slopes take its mean. The barrier is the saddle's energy over the lowest form's, which needn't lie beside it, and leaves out the defect's formation. The migration dipole is the saddle's less the mean over the lowest form's orientations, and a positive migration volume means that pressure raises the barrier. Under biaxial strain the crystal is a film on the named plane with a free face, and under uniaxial stress a bar along the named direction with free sides, both by linear elasticity. Slopes are for the printed orientation under each equivalent plane or direction. The series takes at each sign the one that lowers the energy most, as if the defect could turn, and does so for the form and the saddle separately, so it gives the easiest copy of this hop, which needn't be enough for long-range travel. The barrier's slopes hold only while a strain splits the lowest form's orientations by less than kT.", "notes": ["Another saddle on the path lay within 0.15 eV of this one, and could become the highest under strain.", "Another form lay within 0.15 eV of the lowest, and could fall below it under strain.", "Another path's top lay within 0.15 eV of this saddle, and could come lower under strain.", "This charge needn't be the stable one at a given Fermi level.", "Without strain, one such path runs only along one line, or any equivalent one, and the search found none as low that spreads further.", "HSE06 has no value for the lowest form, since an atom moved 0.57 Å from r²SCAN's structure.", "At a biaxial strain of +2% in r²SCAN, the lowest form may have changed its form, as an atom moved 0.55 Å and its energy is 36 meV lower than the stresses account for.", "In r²SCAN even the far atoms around the saddle moved by a mean 0.16 Å, so its dipole probably depends on the supercell."], "host_crystal": {"space_group": "P3_121", "a_b_c_Å": {"r²SCAN": [4.987, 4.987, 5.675], "HSE06": [5.066, 5.066, 5.698], "PBEsol": [4.989, 4.989, 5.691], "DD-r²SCAN": [4.996, 4.996, 5.633]}, "volume_per_atom_Å3": {"r²SCAN": 13.58, "HSE06": 14.07, "PBEsol": 13.63, "DD-r²SCAN": 13.53}, "bulk_modulus_GPa": {"r²SCAN": 40, "HSE06": 37, "PBEsol": 36, "DD-r²SCAN": 39}, "elastic_constants_in_r²SCAN_GPa": {"C11": 62, "C12": 24, "C13": 25, "C33": 111, "C44": 34, "C66": 19}, "band_gap_eV": {"r²SCAN": 4.22, "HSE06": 5.51, "PBEsol": 3.38, "DD-r²SCAN": 7.84}, "gap_under_pressure_meV_per_GPa": {"r²SCAN": 41.7, "HSE06": 56.0, "PBEsol": 31.1, "DD-r²SCAN": 51.3}}, "lowest_form": {"charge": 2, "net_spin_μB": 0, "structure_in_r²SCAN": {"point_group_within_0.1_Å": "1", "in_words": "One S has 2 Ge at 2.15 to 2.17 Å, and lies 0.53 Å from a site of O, which in the perfect crystal has 2 neighbours at a mean 1.75 Å. One Ge lies between the sites, with 2 O at 1.72 to 1.73 Å and 1 S at 2.15 Å. One Ge lies between the sites, with 3 O at 1.71 to 1.73 Å and 1 O at 1.92 Å. A site of Ge, which in the perfect crystal has 4 neighbours at a mean 1.75 Å, is empty, with 1 S at 1.77 Å, 1 O at 1.84 Å and 1 O at 2.10 Å from its middle. A site of Ge, which in the perfect crystal has 4 neighbours at a mean 1.75 Å, is empty, with 3 O at 1.77 to 1.95 Å from its middle. In all, the count of empty sites is 3, and that of guests and atoms off their own sites 3. The host's other largest moves are O by 0.55 Å, O by 0.49 Å, O by 0.43 Å and O by 0.32 Å.", "nearest_atoms_Å": ["Ge -1.62 -1.77 -1.77", "Ge 1.19 1.75 1.44", "S 0.30 1.39 -0.48", "O -2.12 -2.52 -0.31", "O -2.16 -0.14 -1.74", "O 0.01 1.79 2.70", "O 0.03 -1.79 -2.27", "O 2.49 0.67 1.77", "O -2.50 -2.86 -3.07", "O 2.25 3.36 0.64", "Ge 1.57 3.06 -1.07", "O -2.59 0.63 -4.37"]}, "Bader_charges_and_volumes_in_r²SCAN": "S -0.66 e and 27.5 Å³; Ge +2.21 e and 9.3 Å³; Ge +2.53 e and 8.1 Å³; the perfect host's Ge +2.56 e and 7.6 Å³; the perfect host's O -1.28 e and 16.6 Å³", "elastic_dipole_eV": {"r²SCAN": [-2.4, -3.2, 7.9, -1.9, 0.7, -5.9], "PBEsol": [-2.2, -2.4, 6.6, -2.1, 0.3, -4.9], "DD-r²SCAN": [-4.0, -4.5, 7.4, -1.7, 0.7, -7.0]}, "relaxation_volume_Å3": {"r²SCAN": -3.9, "PBEsol": -3.6, "DD-r²SCAN": -8.9}, "relaxation_volume_with_the_Fermi_level_at_the_conduction_band_Å3": {"r²SCAN": 9.5, "PBEsol": 6.4, "DD-r²SCAN": 7.6}}, "saddle": {"charge": 2, "net_spin_μB": 0, "structure_in_r²SCAN": {"point_group_within_0.1_Å": "1", "in_words": "One S has 2 Ge at 2.14 to 2.15 Å, and lies 0.71 Å from a site of O, which in the perfect crystal has 2 neighbours at a mean 1.75 Å. One Ge lies between the sites, with 3 O at 1.71 to 1.73 Å and 1 O at 1.91 Å. One O lies between the sites, with 1 Ge at 1.83 Å and 1 Ge at 2.05 Å. A site of Ge, which in the perfect crystal has 4 neighbours at a mean 1.75 Å, is empty, with 3 O at 1.78 to 1.96 Å from its middle. A site of O, which in the perfect crystal has 2 neighbours at a mean 1.75 Å, is empty, with 1 Ge at 1.82 Å from its middle. A site of O, which in the perfect crystal has 2 neighbours at a mean 1.75 Å, is empty, with 1 Ge at 1.63 Å and 1 Ge at 1.99 Å from its middle. The host's other largest moves are O by 0.72 Å, Ge by 0.62 Å, Ge by 0.49 Å and O by 0.49 Å.", "nearest_atoms_Å": ["O 0.04 -0.67 -1.58", "Ge 1.53 0.58 2.86", "S -2.56 1.19 -1.53", "Ge 1.28 -2.01 -1.47", "O 2.46 0.76 1.44", "O 0.33 1.79 2.78", "O 0.78 -0.90 3.36", "Ge -1.66 -0.44 -0.46", "O 2.91 0.80 4.17", "Ge 0.56 0.47 -3.80", "O -2.18 -0.02 1.23", "Ge -0.91 2.52 -1.85", "O -1.80 3.92 -2.34", "Ge -3.89 0.07 1.81"]}, "Bader_charges_and_volumes_in_r²SCAN": "S -0.69 e and 24.5 Å³; Ge +2.52 e and 8.2 Å³; O -1.23 e and 18.0 Å³", "elastic_dipole_eV": {"r²SCAN": [-8.9, 2.0, -1.4, -3.2, 8.6, 4.9], "HSE06": [-10.6, 1.2, -2.7, -3.5, 9.7, 5.7], "PBEsol": [-8.3, 1.4, -1.3, -3.1, 8.2, 4.6], "DD-r²SCAN": [-10.8, 1.6, -2.5, -3.1, 10.1, 5.6]}, "relaxation_volume_Å3": {"r²SCAN": -12.5, "HSE06": -18.7, "PBEsol": -13.7, "DD-r²SCAN": -17.5}, "relaxation_volume_with_the_Fermi_level_at_the_conduction_band_Å3": {"r²SCAN": 0.9, "HSE06": -0.7, "PBEsol": -3.7, "DD-r²SCAN": -1.1}}, "hop": {"largest_moves_between_its_ends": "O by (-0.5, 0.0, 1.4) Å, Ge by (1.4, -0.3, -0.3) Å and Ge by (-0.2, 1.0, -1.0) Å", "barrier_eV": {"r²SCAN": 2.91, "PBEsol": 2.73, "DD-r²SCAN": 3.2}, "migration_dipole_eV": {"r²SCAN": [-6.2, 4.8, -9.3, -3.2, 8.6, 4.9], "PBEsol": [-6.1, 3.7, -8.0, -3.1, 8.2, 4.6], "DD-r²SCAN": [-6.5, 5.8, -9.9, -3.1, 10.1, 5.6]}, "migration_volume_Å3": {"r²SCAN": -8.7, "PBEsol": -10.2, "DD-r²SCAN": -8.8}, "slopes_of_the_barrier": {"meV_per_%_of_biaxial_strain": {"(0 0 1)": {"r²SCAN": -28, "PBEsol": -12, "DD-r²SCAN": -33}}, "meV_per_%_of_strain_under_uniaxial_stress": {"[1 0 0]": {"r²SCAN": 63, "PBEsol": 61, "DD-r²SCAN": 70}, "[1 1 0]": {"r²SCAN": -103, "PBEsol": -90, "DD-r²SCAN": -124}, "[0 1 0]": {"r²SCAN": 11, "PBEsol": 16, "DD-r²SCAN": 18}}}, "classical_rates_with_an_assumed_prefactor_of_1e13_per_s": {"at_400_°C": {"log10_of_hops_per_s": {"r²SCAN": -8.8, "PBEsol": -7.4, "DD-r²SCAN": -11.0}, "factor_at_1_GPa_of_pressure": {"r²SCAN": 2.5, "PBEsol": 3.0, "DD-r²SCAN": 2.6}, "range_of_the_methods_in_decades": 3.6}}}, "agreement_of_the_methods": "Each of the defect's volumes and slopes has 3 to 4 methods. Of the 9 that aren't close to zero, they differ on the sign of 1 (the volume of the saddle at the conduction band), and their range is a median 33% of the largest size.", "series_in_r²SCAN": {"hydrostatic_pressure": {"volume_change_%": [-1.5, 0.0, 1.5], "pressure_GPa": [0.62, 0.0, -0.58], "lowest_form": {"mean_distance_from_S_to_its_2_nearest_Ge_Å": [2.158, 2.16, 2.162]}, "saddle": {"mean_distance_from_S_to_its_2_nearest_Ge_Å": [2.142, 2.145, 2.149], "mean_distance_from_an_empty_site_of_O_to_its_neighbours_less_any_that_has_left_its_site_Å": [1.804, 1.813, 1.823]}, "barrier_eV": [2.88, 2.913, 2.945]}, "biaxial_strain_on_(0 0 1)": {"strain_%": [-2.0, -1.0, 0.0, 1.0, 2.0], "stress_GPa": [-1.6, -0.77, 0.0, 0.72, 1.4], "volume_change_per_unit_strain": 1.54, "lowest_form": {"mean_distance_from_S_to_its_2_nearest_Ge_Å": [2.158, 2.159, 2.16, 2.161, 2.17]}, "saddle": {"mean_distance_from_S_to_its_2_nearest_Ge_Å": [2.139, 2.142, 2.145, 2.149, 2.153], "mean_distance_from_an_empty_site_of_O_to_its_neighbours_less_any_that_has_left_its_site_Å": [1.804, 1.808, 1.813, 1.82, 1.825]}, "barrier_eV": [2.975, 2.943, 2.913, 2.886, 2.934]}, "uniaxial_stress_along_[1 0 0]_unless_another_is_named": {"strain_%": [-1.0, 0.0, 1.0], "stress_GPa": [-0.51, 0.0, 0.51], "volume_change_per_unit_strain": 0.52, "lowest_form": {"direction": ["[1 1 0]", null, "[0 1 0]"], "mean_distance_from_S_to_its_2_nearest_Ge_Å": [2.16, 2.16, 2.16]}, "saddle": {"direction": ["[1 0 0]", null, "[1 1 0]"], "mean_distance_from_S_to_its_2_nearest_Ge_Å": [2.145, 2.145, 2.147], "mean_distance_from_an_empty_site_of_O_to_its_neighbours_less_any_that_has_left_its_site_Å": [1.808, 1.813, 1.818]}, "barrier_eV": [2.921, 2.913, 2.876]}}, "run_times": ["r²SCAN relaxation and search for lower states of the perfect supercell, in the DFT code (126 atoms): 163 s on 8 vCPUs (AMD EPYC).", "r²SCAN relaxation and search for lower states, in the DFT code, 2 runs (125 atoms): 170 to 179 s each on 8 vCPUs (AMD EPYC 9755).", "r²SCAN relaxations and searches for lower states under strain of the perfect supercell, in the DFT code, 5 runs (126 atoms): 282 to 510 s each on 8 vCPUs (AMD EPYC).", "r²SCAN relaxations and searches for lower states under strain, in the DFT code (125 atoms): 1,330 s on 8 vCPUs (AMD EPYC 9755).", "r²SCAN saddle search and search for lower states, in the DFT code (125 atoms): 893 s on 8 vCPUs (AMD EPYC 9755).", "r²SCAN saddle searches and searches for lower states under strain, in the DFT code (125 atoms): 1,334 s on 8 vCPUs (AMD EPYC 9755).", "HSE06 relaxation and search for lower states of the perfect supercell, in the DFT code (126 atoms): 28 s on one H200.", "HSE06 relaxation and search for lower states, in the DFT code (125 atoms): 28 s on one H100.", "HSE06 saddle search and search for lower states, in the DFT code (125 atoms): 38 s on one H100.", "PBEsol relaxation and search for lower states of the perfect supercell, in the DFT code (126 atoms): 83 s on 8 vCPUs (AMD EPYC).", "PBEsol relaxation and search for lower states, in the DFT code (125 atoms): 123 s on 8 vCPUs (AMD EPYC 9755).", "PBEsol saddle search and search for lower states, in the DFT code (125 atoms): 169 s on 8 vCPUs (AMD EPYC 9755).", "DD-r²SCAN relaxation and search for lower states of the perfect supercell, in the DFT code (126 atoms): 34 s on one H200.", "DD-r²SCAN relaxation and search for lower states, in the DFT code (125 atoms): 45 s on one H100.", "DD-r²SCAN saddle search and search for lower states, in the DFT code (125 atoms): 47 s on one H100."]}